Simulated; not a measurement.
{"material": "amorphous Al₃O₃N", "defect": "interstitial H", "method": "These results are calculated by density functional theory, in the hybrid HSE06 unless a key names another functional. The film is modelled by 6 periodic cells, with no surface, which were chosen from 12 for a low energy and a wide gap. First the learned potential PET-MAD-S 1.6 quenched them from the melt at about 60 K/ps, with springs to keep hot anions from pairing. r²SCAN then aged each by keeping whichever of over 100 local disturbances lowered it, and r²SCAN+rVV10 relaxed it to zero stress. Plain r²SCAN then relaxed its atoms once more. Each site is a random hollow of a cell. The film only relaxes about the defect, and isn't melted or annealed with it, so an impurity that was there during growth may be bonded otherwise. The search can move the defect by a bond or more, and to another place at each charge. Our plane-wave PAW DFT code relaxed each charge at fixed volume and spin, first in r²SCAN (500 eV) from distorted starts and from the neighbouring charges' structures, and then in HSE06 (450 eV) from the best of those, at the k-point (¼, ¼, ¼), with Γ too for the band edges. Spin–orbit coupling and zero-point motion are left out. Charged cells have Kumagai and Oba's correction, and vertical levels that of Gake et al., both in our own code, with the film's dielectric constants from perturbation theory in r²SCAN, at Γ in one to three of its cells.", "known_error": "In our tests, mostly on vacancies, H and main-group guests in oxides and nitrides, a site's thermodynamic level in HSE06 moved by 0.05 eV in VASP at the same structures (root mean square), by 0.2 in a cell four times as large, and by 0.2 with 60% more starts, which moved a mean of six sites by 0.1. Most hardly moved, and a few by 1 eV or more. Those starts moved HSE06's vertical levels by 0.4 eV, and formation energies in both HSE06 and r²SCAN by 0.2, apart from two sites in Si₃N₄. Where we compared them, HSE06's gaps of such cells lay from about 1.5 eV under measured ones (SiO₂ and AlN) to about 1 over (Nb₂O₅), so whether a level near an edge is in a real film's gap isn't settled.", "check_against_measurements": "We found no measured level of an identified defect in an amorphous nitride. In HSE06, eleven vertical levels in amorphous oxides were 0.9 eV from measured absorption, photoemission and detrapping energies (root mean square), which misses our bar of 0.6, though an absorption also has the attraction that these leave out. The error in a change was 1.2 eV, against 2.1 for predicting none. HSE06's thermodynamic levels in two silicate glasses failed against redox potentials in melts: under 80% of pairs were in order, and changes were worse than predicting none. A melt compensates each charge and these cells don't, and the errors follow the defect's charge, by about 1 eV for each unit.", "definitions": "A level is the Fermi level at which two relaxed charges are equal in energy, whatever barrier lies between them. A vertical level keeps the atoms of its first charge, and has no attraction between electron and hole. Each method's edges are its own highest filled and lowest empty levels of the same cell with nothing added. They can be tail states, and they and the film's own traps can lie on the miscoordinated atoms that a fast quench leaves. U is the level at which a charge gains an electron less that at which it loses one. It is given only at sites where every carrier is on or beside the defect, so its mean needn't be the difference of the mean levels. A carrier counts as spread if under about half of it lies in a sphere of 15 atoms' volume. So small a cell can't hold a shallow, hydrogen-like state. A state with no unpaired electron is spin-restricted. Each method has its own state of each charge, which is the lowest that it found, except that one with a spread carrier has to be 0.7 eV lower to count, and one with a carrier trapped elsewhere 0.5 eV. Charges that weren't tried can be lower, as the film itself can trap further carriers. A bond is any contact within 0.45 Å of the covalent radii's sum that no third atom bridges at over 80°. Formation energies have the Fermi level at the method's own valence edge, and exchange atoms with H₂ molecules. They leave out what the glass itself gained, where undoing the defect shows a gain. An atom's spin or share is that in its Voronoi cell.", "charges_tried": ["+1", "0", "−1"], "site": "1 of 6", "place_angstrom": [7.11, 3.66, 8.45], "the_host_cells_atoms_by_number_of_bonds_in_r2scan": {"Al": {"4": 28, "5": 18, "6": 2}, "N": {"4": 16}, "O": {"3": 42, "4": 6}}, "structure_before_relaxing_made_from_the_r2scan_host": {"lattice_angstrom": [[10.774, 0.157, -0.122], [0.156, 10.521, -0.106], [-0.125, -0.107, 10.393]], "positions_angstrom": {"Al1": [5.99, 8.97, 6.45], "Al2": [10.01, 6.45, 3.83], "Al3": [9.03, 1.43, 5.79], "Al4": [8.91, 4.78, 9.29], "Al5": [5.64, 1.36, 5.29], "Al6": [7.68, 0.82, 0.96], "Al7": [2.91, 2.69, 2.61], "Al8": [1.27, 5.14, 8.08], "Al9": [4.89, 2.21, 9.53], "Al10": [9.44, 9.03, 2.05], "Al11": [3.37, 8.53, 4.75], "Al12": [6.07, 7.65, 3.89], "Al13": [5.68, 3.26, 1.41], "Al14": [7.52, 6.14, 5.97], "Al15": [10.36, 1.23, 1.78], "Al16": [0.39, 3.53, 4.42], "Al17": [7.42, 10.26, 3.69], "Al18": [6.94, 5.5, 3.08], "Al19": [7.24, 8.26, 1.04], "Al20": [1.81, 1.63, 10.02], "Al21": [9.11, 9.63, 8.13], "Al22": [4.69, 8.65, 9.72], "Al23": [5.06, 0.33, 1.96], "Al24": [8.85, 3.89, 2.1], "Al25": [1.78, 0.96, 4.71], "Al26": [5.54, 5.31, 9.24], "Al27": [4.84, 6.03, 6.11], "Al28": [10.25, 7.15, 7.22], "Al29": [6.33, 3.28, 6.9], "Al30": [2.38, 6.76, 10.2], "Al31": [2.74, 8.06, 7.6], "Al32": [7.39, 7.44, 8.73], "Al33": [1.24, 9.18, -0.06], "Al34": [1.91, 7.12, 2.56], "Al35": [1.87, 6.08, 5.5], "Al36": [10.3, 6.59, 0.78], "Al37": [6.49, 0.01, 8.87], "Al38": [3.19, 3.37, 5.77], "Al39": [1.0, 2.23, 6.86], "Al40": [0.38, 3.56, 1.07], "Al41": [0.56, 10.11, 7.22], "Al42": [9.68, 1.63, 9.02], "Al43": [9.36, 4.03, 6.96], "Al44": [2.33, 10.33, 2.22], "Al45": [8.98, 8.81, 5.14], "Al46": [3.57, 0.42, 7.5], "Al47": [3.39, 4.56, 0.68], "Al48": [4.64, 7.42, 1.71], "N49": [1.4, 6.79, 7.15], "N50": [10.15, 3.0, 5.73], "N51": [7.06, 8.84, 4.82], "N52": [2.11, 2.83, 4.29], "N53": [2.14, 3.19, 0.93], "N54": [9.74, 4.83, 0.56], "N55": [3.16, 6.29, 1.48], "N56": [6.66, 8.75, 9.76], "N57": [10.15, 5.36, 7.97], "N58": [4.9, 3.92, 10.24], "N59": [5.91, 1.47, 0.71], "N60": [2.81, 8.33, 9.42], "N61": [6.42, 7.02, 2.15], "N62": [4.21, 7.85, 6.32], "N63": [7.74, 9.84, 1.96], "N64": [6.2, 5.98, 4.72], "O65": [4.31, 3.71, 2.37], "O66": [7.42, 9.76, 7.37], "O67": [1.89, 8.7, 1.81], "O68": [4.75, -0.51, 8.6], "O69": [4.79, 9.22, 1.15], "O70": [10.84, 9.83, 8.81], "O71": [1.8, 3.84, 6.99], "O72": [7.35, 5.7, 9.3], "O73": [8.72, 5.33, 3.31], "O74": [2.31, 5.14, 9.49], "O75": [9.72, 8.23, 3.62], "O76": [10.38, 10.09, 1.11], "O77": [4.94, 2.91, 5.73], "O78": [0.61, 7.18, 10.34], "O79": [9.13, 6.86, 5.64], "O80": [7.71, 4.49, 6.58], "O81": [4.86, 6.79, 9.92], "O82": [5.05, 10.56, 6.09], "O83": [8.79, 0.1, 4.65], "O84": [4.45, 8.07, 3.44], "O85": [2.8, 10.04, 4.12], "O86": [5.85, 0.78, 3.61], "O87": [10.16, 8.96, 6.5], "O88": [1.85, 0.24, 0.53], "O89": [3.33, 1.58, 9.03], "O90": [7.06, 4.02, 2.12], "O91": [2.33, 9.75, 7.17], "O92": [3.51, 1.04, 2.34], "O93": [2.07, 7.37, 4.32], "O94": [0.46, 5.27, 4.8], "O95": [2.72, 1.62, 6.4], "O96": [0.7, 1.71, 8.53], "O97": [9.4, 0.74, 7.43], "O98": [7.26, 1.95, 5.84], "O99": [10.54, 3.45, 2.64], "O100": [5.31, 4.86, 7.5], "O101": [0.86, 0.83, 3.06], "O102": [0.33, 6.33, 2.46], "O103": [8.96, 7.67, 1.02], "O104": [6.68, 7.24, 7.11], "O105": [3.39, 5.18, 5.51], "O106": [10.62, 2.14, 0.23], "O107": [0.5, 0.65, 5.9], "O108": [8.19, 0.52, 9.65], "O109": [8.87, 3.16, 8.53], "O110": [6.04, 1.97, 8.24], "O111": [8.69, 1.96, 1.89], "O112": [9.06, 7.84, 8.43], "H113": [7.11, 3.66, 8.45]}}, "gap_in_hse06_ev": 4.67, "gap_in_r2scan_ev": 3.72, "levels": [{"charges": "+1/0", "above_valence_edge_in_hse06_ev": 3.8, "below_conduction_edge_in_hse06_ev": 0.86, "above_valence_edge_in_r2scan_ev": 3.06, "notes_on_hse06": ["Here a carrier lies mainly on the film's atoms beyond the defect's first neighbours at charge 0, in a trap that the film has anyway or that the defect made."]}, {"charges": "0/−1", "above_valence_edge_in_hse06_ev": 2.31, "below_conduction_edge_in_hse06_ev": 2.36, "above_valence_edge_in_r2scan_ev": 1.42, "notes_on_hse06": ["Here a carrier lies mainly on the film's atoms beyond the defect's first neighbours at charge 0, in a trap that the film has anyway or that the defect made."]}, {"charges": "+1/−1", "above_valence_edge_in_hse06_ev": 3.06, "below_conduction_edge_in_hse06_ev": 1.61, "above_valence_edge_in_r2scan_ev": 2.24}], "states_in_hse06": [{"charge": "+1", "unpaired_electrons": 0, "carriers": "on or beside the defect", "lowest_of_the_charges_tried_at_fermi_levels": "below 3.06 eV", "formation_energy_in_hse06_ev": -2.18, "formation_energy_in_r2scan_ev": -1.35, "correction_included_in_hse06_ev": 0.23, "bonds_of_the_added_H": "O at 0.98 Å", "unpaired_electrons_tried_in_either_method": [0], "starts": {"HSE06": 1, "r²SCAN": 15}, "largest_force_ev_per_angstrom": 0.018, "relaxed_positions_of_atoms_that_moved_over_0.15_angstrom": {"Al3": [9.49, 1.28, 5.69], "Al5": [5.5, 1.33, 5.25], "Al37": [6.49, -0.15, 9.02], "O98": [7.19, 1.74, 5.93], "O110": [5.98, 2.12, 8.18], "H113": [7.25, 1.1, 6.67]}}, {"charge": "0", "unpaired_electrons": 1, "carriers": "some trapped elsewhere in the film", "formation_energy_in_hse06_ev": 1.62, "formation_energy_in_r2scan_ev": 1.71, "bonds_of_the_added_H": "O at 0.98 Å", "atoms_with_most_spin": [{"atom": "Al37", "spin": 0.38, "from_the_added_atom_angstrom": 3.0, "bonds": "O at 1.76, N at 1.86, O at 1.91, O at 2.08, Al at 2.76 Å"}, {"atom": "Al9", "spin": 0.19, "from_the_added_atom_angstrom": 2.4, "bonds": "O at 1.81, O at 1.86, N at 1.91, N at 1.97, Al at 2.76 Å"}, {"atom": "N59", "spin": 0.1, "from_the_added_atom_angstrom": 3.3, "bonds": "Al at 1.87, Al at 1.88, Al at 1.88, Al at 1.97 Å"}], "other_minima": [{"uncorrected_energy_over_this_in_hse06_ev": 0.56, "unpaired_electrons": 1, "carriers": "on or beside the defect"}, {"uncorrected_energy_over_this_in_hse06_ev": 0.85, "unpaired_electrons": 1, "carriers": "on or beside the defect"}], "unpaired_electrons_tried_in_either_method": [1], "starts": {"HSE06": 3, "r²SCAN": 28}, "largest_force_ev_per_angstrom": 0.021, "relaxed_positions_of_atoms_that_moved_over_0.15_angstrom": {"Al9": [5.12, 2.08, 9.53], "Al20": [1.96, 1.6, 9.99], "Al22": [4.66, 8.5, 9.7], "Al29": [6.31, 3.57, 6.66], "Al37": [6.43, -0.29, 8.99], "N59": [5.97, 1.53, 0.85], "O68": [4.75, -0.92, 8.35], "O81": [4.81, 6.69, 9.81], "O89": [3.52, 1.45, 9.0], "O100": [5.27, 4.97, 7.38], "O110": [6.32, 2.7, 8.25], "H113": [7.26, 2.51, 8.44]}}, {"charge": "−1", "unpaired_electrons": 0, "lowest_of_the_charges_tried_at_fermi_levels": "above 3.06 eV", "formation_energy_in_hse06_ev": 3.93, "formation_energy_in_r2scan_ev": 3.13, "correction_included_in_hse06_ev": 0.19, "bonds_of_the_added_H": "Al at 1.89, Al at 1.90 Å", "other_minima": [{"uncorrected_energy_over_this_in_hse06_ev": 0.14, "unpaired_electrons": 0}], "unpaired_electrons_tried_in_either_method": [0], "starts": {"HSE06": 2, "r²SCAN": 16}, "largest_force_ev_per_angstrom": 0.011, "relaxed_positions_of_atoms_that_moved_over_0.15_angstrom": {"Al4": [8.76, 4.6, 9.44], "Al24": [8.74, 3.85, 1.88], "N54": [9.88, 4.89, 0.54], "O90": [6.99, 3.89, 2.43], "H113": [7.72, 3.54, 10.62]}}]}